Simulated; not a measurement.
{"property": "capture of carriers at a defect's level", "host": "wurtzite ZnO", "formula": "ZnO", "space_group": "P6_3mc", "defect": "Ag on a site of Zn next to S on a site of O", "symbol": "Ag_Zn–S_O", "level": "(0/-1)", "method": "Every value is calculated by DFT, and not measured, in our plane-wave PAW DFT code. Each is under its method's name: the screened hybrid HSE06; DD-r²SCAN, which is r²SCAN with a share of 1/ε∞ = 0.229 of unscreened exact exchange; the middle-range hybrid HISS; or plain r²SCAN, whose gap is too narrow. The cell has 140 sites, on r²SCAN's lattice, with one mean-value k-point and smooth cutoffs centred on 510 eV (HSE06 and HISS) and 540 eV (DD-r²SCAN and r²SCAN). Each charge's start came from a search of many sites, shapes and spins in r²SCAN and HSE06, on an earlier build. HSE06 relaxed those starts. To find two states that a downhill path joins, one charge's structure is then given the other charge and relaxed. Each method relaxed both states at those spins, and followed each along the line through the minima, with closed shells kept unpolarised. Lower electronic states were searched for at both minima's structures, and not at the other points. The points take a looser SCF tolerance than the default, which moved a test's energy by under 0.2 meV. Where the carrier leaves its orbital on the defect, the difference of the two curves is extended as a straight line. Levels have Kumagai and Oba's correction (Phys. Rev. B 89, 195205), and count from that method's own band edges. The ions beyond the cell are added, as a second vibration that a point charge displaces, to the relaxation energies, Huang–Rhys factors, light, barriers and cross-sections. Cross-sections follow Alkauskas, Yan and Van de Walle (Phys. Rev. B 90, 075202), on each method's anharmonic curves. All take HSE06's electron–phonon coupling with the bands within 26 meV of the edge, uncorrected for the cell's charge, and a point charge's Sommerfeld factor at HSE06's harmonic mean mass. That analysis is by our own code. There is no spin–orbit coupling, dispersion term, vibrational entropy or narrowing of the gap by vibrations.", "lab_check": {"result": "This kind missed most of the marks that were set before it was compared with measurements. Only its levels passed. The figures are HSE06's, mostly for Si, Ge and GaN, and no gate oxide or silicon nitride was checked.", "levels": "Passed in HSE06 and DD-r²SCAN, and missed in the other two. 55 of 57 were found, and missed by 0.13 eV on average (10% of the gap), and by up to 0.67. DD-r²SCAN's missed by 0.13, HISS's by 0.18 and r²SCAN's by 0.28. Differences within a host missed by 0.14 eV, which is 90% of their mean size, though those over 0.2 eV had the right sign in 93% of pairs. The only three in oxides (Ga₂O₃ and ZnO) were all about 0.4 eV too shallow (34 to 71% of their depth). HSE06's gaps of GaN and AlN are 8% too narrow, and the other hybrids' 5 to 16% too wide. Oxides' gaps may be further off.", "relaxation_energies": "Missed. 20 were too large by 0.17 eV on average (53% of the measured mean), as an offset and not a factor, and the other hybrids' were larger still. In GaN about 0.07 eV of that comes from how the measured ones are defined. Changes within a host were good to 28%, and those over 0.1 eV had the right sign in 96% of pairs. Ten phonon energies were 37% too low, largely as they leave out the ions beyond the cell.", "light": "Missed. All 16 energies were too low, by 0.45 eV on average (17%; DD-r²SCAN's missed by 12% and HISS's by 11%) and by up to 1.3 in ZnO, though changes over 0.2 eV within a host all had the right sign. Ten widths in GaN were within 11% on average, but their order was unreliable.", "cross_sections": "Missed badly. 30 of 44 got a value. The 16 that release under three times their relaxation energy were off by a median factor of 10, and by up to 10⁵. The other 14 were off by a median factor of about 6,000, and by up to 10¹⁰ or more, nearly all too low, as were all 7 at attractive centres.", "barriers": "Missed. The cross-sections' own had a value for only 11, which missed by 0.02 eV on average, or as much as their size. Of the 16 classical barriers on the curves, 8 were under 0.1 eV, and the rest were 0.12 to 2.3 eV. So a high barrier or a small cross-section here doesn't show that the real capture is slow."}, "known_error": "A random sample, of 69 levels of 25 defects, was repeated in HSE06 in a cell about twice as large, at one k-point. In gaps over 2 eV the levels moved by 0.3% of the gap on average, the relaxation energies by 1.5% of their mean and the barriers by 5% of theirs. In narrower gaps those were 1.3%, 7% and 27%, the last mostly in a few cases. Cross-sections typically moved under twofold, but at worst by over 10⁵ (in Ge). By the later, fuller set of those repeats, about one in nine distances between the minima, and one in seven Huang–Rhys factors, moved by 10% or more. Searching 26 crossings in all coordinates changed their barriers by about 20% of their mean, and lowered 5 by over 0.1 eV. In a small cell, VASP's HSE06 repeated 172 sums of the two relaxation energies to 0.3% of their mean in the wider gaps, and to 0.5% in the narrower. In one more it ended in another electronic state, and was 55% higher. A barrier that rests on an extended curve is rough. Searching 61 defects again, with three times the random moves, found a lower state at 7 of their 183 stable charges (4%).", "definitions": "Q is the mass-weighted distance along the straight line from the higher charge's minimum (x = 0) to the lower's (x = 1). A charge's relaxation energy is its energy at the other's structure above its own minimum. Its phonon energy is from the cell's curvature along Q about that minimum, and its Huang–Rhys factor counts the phonons in its relaxation. A barrier on the curves is the least classical energy at which the two states meet, with the carrier at its band's edge. Tunnelling or a crossing off the line can make a real activation energy far lower, and a repulsive centre's field adds to it. Marcus's is (released − λ)²/4λ, for the mean relaxation energy λ, where the two are within twofold. A capture is inverted if it releases more than the final charge's relaxation energy. Light's energies are vertical ones, between the level and that band's edge. They're given where they lie in the gap and both charges keep the carrier on the defect, and don't show that it glows. A width is at half height, for a Gaussian. It takes one vibration along the line for all those in the cell, and so is narrower than they would give wherever soft and stiff ones both take part. A cross-section is for direct capture by many phonons alone, into one final structure, and is the coefficient over √(3kT/m), with the density-of-states mass. It leaves out capture through excited or hydrogen-like states, other vibrations, Auger capture and light, so a real one can be far larger. The carrier is taken to be in its band, though many oxides trap holes by themselves. A host's atom between the sites, with an empty site beside it, has sometimes just swung aside by about 1 Å, with its bonds whole. A small v is a vacancy.", "notes_with_values_in_HSE06_unless_they_name_another_method": ["Some of these results are doubtful; see the notes after them."], "band_gap_eV": {"HSE06": 2.54, "DD-r²SCAN": 3.35, "HISS": 3.46, "r²SCAN": 1.26}, "level_above_valence_band_eV": {"HSE06": 1.51, "DD-r²SCAN": 1.89, "HISS": 1.92, "r²SCAN": 0.78}, "distance_between_the_minima_u½Å": {"HSE06": 2.36, "DD-r²SCAN": 2.35, "HISS": 2.15, "r²SCAN": 3.11}, "longest_move_of_an_atom_Å": {"HSE06": 0.16, "DD-r²SCAN": 0.16, "HISS": 0.15, "r²SCAN": 0.23}, "part_of_each_relaxation_energy_from_ions_beyond_the_cell_eV": 0.21, "states": [{"charge": 0, "net_spin_μB": 1, "structure_in_HSE06": "One Ag lies 0.44 Å from a 4-fold site of Zn, with 3 O at 2.17 to 2.23 Å and 1 S at 2.32 Å. One S lies on a 4-fold site of O, with 3 Zn at 2.27 to 2.29 Å and 1 Ag at 2.32 Å. Those two atoms are 2.32 Å apart.", "relaxation_energy_eV": {"HSE06": 0.59, "DD-r²SCAN": 0.62, "HISS": 0.66, "r²SCAN": 0.48}, "phonon_energy_meV": {"HSE06": 25, "DD-r²SCAN": 26, "HISS": 30, "r²SCAN": 16}, "Huang_Rhys_factor": {"HSE06": 18.0, "DD-r²SCAN": 19.0, "HISS": 18.0, "r²SCAN": 20.0}}, {"charge": -1, "net_spin_μB": 0, "structure_in_HSE06": "One Ag lies 0.56 Å from a 4-fold site of Zn, with 3 O at 2.27 to 2.29 Å, 1 S at 2.44 Å and 2 Zn at 2.89 to 2.90 Å. One S lies on a 4-fold site of O, with 3 Zn at 2.22 to 2.24 Å and 1 Ag at 2.44 Å. Those two atoms are 2.44 Å apart.", "relaxation_energy_eV": {"HSE06": 0.61, "DD-r²SCAN": 0.63, "HISS": 0.67, "r²SCAN": 0.53}, "phonon_energy_meV": {"HSE06": 24, "DD-r²SCAN": 25, "HISS": 28, "r²SCAN": 17}, "Huang_Rhys_factor": {"HSE06": 20.0, "DD-r²SCAN": 20.0, "HISS": 19.0, "r²SCAN": 22.0}}], "electron_capture": {"reaction": "Ag_Zn–S_O(0) + e⁻ → Ag_Zn–S_O(-1)", "centre": "neutral", "energy_released_eV": {"HSE06": 1.03, "DD-r²SCAN": 1.46, "HISS": 1.54, "r²SCAN": 0.48}, "barrier_on_the_curves_eV": {"HSE06": 0.08, "r²SCAN": 0.0}, "Marcus's_barrier_eV": {"HSE06": 0.08, "DD-r²SCAN": 0.28, "HISS": 0.29, "r²SCAN": 0.0}, "emitted_light_eV": {"HSE06": 0.43, "DD-r²SCAN": 0.83, "HISS": 0.87}, "its_width_at_0_K_eV": {"DD-r²SCAN": 0.38, "HISS": 0.4}, "absorbed_light_that_frees_the_carrier_eV": {"HSE06": 1.62, "DD-r²SCAN": 2.08, "HISS": 2.2, "r²SCAN": 0.95}, "doubts_on_the_cross_section": "With the coupling at Ag_Zn–S_O(0) instead, HSE06 gives 2e-18 cm².", "direct_multiphonon_cross_section_at_300_K_cm²": {"HSE06": 5.3e-17, "DD-r²SCAN": 5e-19, "HISS": 3e-19, "r²SCAN": 5.5e-16}, "its_range_among_the_hybrids_in_decades": 2.2, "in_HSE06": {"coupling_eV_per_u½Å": 0.0065, "coupling_taken_at": "Ag_Zn–S_O(-1)", "Sommerfeld_factor_at_300_K": 1.0, "coefficient_at_300_K_cm³_per_s": 1.2e-09, "cross_section_cm²": {"150 K": 4.1e-17, "450 K": 6.6e-17}, "its_activation_energy_near_300_K_eV": 0.01}}, "hole_capture": {"reaction": "Ag_Zn–S_O(-1) + h⁺ → Ag_Zn–S_O(0)", "centre": "attractive", "energy_released_eV": {"HSE06": 1.51, "DD-r²SCAN": 1.89, "HISS": 1.92, "r²SCAN": 0.78}, "barrier_rests_on_an_extended_curve_in": "r²SCAN", "barrier_on_the_curves_eV": {"r²SCAN": 0.06}, "Marcus's_barrier_eV": {"HSE06": 0.35, "DD-r²SCAN": 0.64, "HISS": 0.59, "r²SCAN": 0.04}, "emitted_light_eV": {"HSE06": 0.92, "DD-r²SCAN": 1.27, "HISS": 1.26, "r²SCAN": 0.3}, "its_width_at_0_K_eV": {"HSE06": 0.36, "DD-r²SCAN": 0.36, "HISS": 0.38}, "absorbed_light_that_frees_the_carrier_eV": {"HSE06": 2.12, "DD-r²SCAN": 2.52, "HISS": 2.59}, "doubts_on_the_cross_section": "An attractive centre often captures much faster through its hydrogen-like states.", "direct_multiphonon_cross_section_at_300_K_cm²": {"HSE06": 4.7e-18, "DD-r²SCAN": 6.7e-21, "HISS": 1.6e-20, "r²SCAN": 1.8e-14}, "its_range_among_the_hybrids_in_decades": 2.8, "in_HSE06": {"coupling_eV_per_u½Å": 0.01, "coupling_taken_at": "Ag_Zn–S_O(0)", "Sommerfeld_factor_at_300_K": 15.0, "coefficient_at_300_K_cm³_per_s": 4.2e-11, "cross_section_cm²": {"150 K": 1.4e-18, "450 K": 1.7e-17}, "its_activation_energy_near_300_K_eV": 0.07}}, "agreement_between_methods": {"the_level_lies": {"in the gap's upper half": "HSE06, DD-r²SCAN, HISS and r²SCAN"}, "the_lower_barrier_on_the_curves_is": {"the electron's": "HSE06, DD-r²SCAN, HISS and r²SCAN"}, "the_electron's_capture_is": {"inverted": "HSE06, DD-r²SCAN and HISS", "not inverted": "r²SCAN"}, "the_hole's_capture_is": {"inverted": "HSE06, DD-r²SCAN, HISS and r²SCAN"}, "range_of_λ_among_the_hybrids_as_percent_of_its_mean": 10}, "atoms_in_HSE06": {"orbital_that_takes_the_carrier": "By Löwdin's projections at x = 0.5 and one k-point, which can make like atoms differ, it has 39% on S1 (mostly p), 28% on Ag1 (mostly d), 7% on O1 (mostly p) and 7% on O2 (mostly p), and 2% on the half of the atoms that is furthest from the defect.", "bonds_and_near_distances_that_change_most_Å_from_0_to_-1": ["Ag1–S1 2.321 → 2.437", "O2–Ag1 2.172 → 2.275", "O1–Ag1 2.169 → 2.265", "O3–Ag1 2.226 → 2.289", "Zn2–S1 2.274 → 2.223", "Zn1–S1 2.272 → 2.222"], "columns": "atom | place at x = 0, in Å from the defect's middle | move to x = 1, in Å | moments at x = 0 and 1, in μB | Bader charges likewise", "nearest_atoms": ["Ag1 | 0.95 -0.56 0.37 | 0.07 -0.05 0.11 | 0.34 0.00 | 0.72 0.50", "S1 | -0.95 0.56 -0.37 | 0.00 0.01 0.02 | 0.32 0.00 | -0.74 -0.98", "O1 | 0.57 -2.51 -0.49 | 0.03 -0.08 -0.03 | 0.08 0.00 | -1.24 -1.28", "O2 | 2.44 0.76 -0.48 | 0.08 0.01 -0.02 | 0.08 0.00 | -1.24 -1.28", "O3 | 0.58 -0.34 2.56 | 0.01 -0.01 0.16 | 0.04 0.00 | -1.27 -1.28", "Zn1 | -2.82 -0.49 0.36 | 0.02 0.05 -0.03 | 0.02 0.00 | 1.23 1.21", "Zn2 | -0.99 2.71 0.37 | -0.04 -0.03 -0.03 | 0.02 0.00 | 1.23 1.21", "Zn3 | -0.99 0.58 -2.66 | -0.02 0.01 0.07 | 0.01 0.00 | 1.24 1.22"]}, "curves_in_HSE06": {"columns": "x | Q in u½Å | the cell's energy in eV above its own minimum, of Ag_Zn–S_O(0) | of Ag_Zn–S_O(-1). Brackets mark a point that the curve leaves out, as one charge's electrons are changing their state there or before it, and a dash one that wasn't obtained.", "points": ["-2.32 | -5.48 | 2.612 | (4.502)", "-1.74 | -4.10 | 1.414 | 3.096", "-1.17 | -2.76 | 0.615 | 1.943", "-0.59 | -1.39 | 0.151 | 1.029", "0.00 | 0.00 | 0.000 | 0.397", "0.25 | 0.59 | 0.025 | 0.221", "0.50 | 1.18 | 0.099 | 0.097", "0.75 | 1.77 | 0.219 | 0.024", "1.00 | 2.36 | 0.382 | 0.000", "1.60 | 3.77 | 0.933 | 0.135", "2.27 | 5.35 | 1.777 | 0.593", "2.97 | 6.99 | (2.677) | 1.402", "3.68 | 8.67 | – | 2.625"]}, "host_crystal": {"primitive_cell_Å": ["3.2354 0.0000 0.0000", "-1.6177 2.8020 0.0000", "0.0000 0.0000 5.2115"], "supercell_matrix": [[2, 4, -1], [1, -3, -1], [-4, -3, -1]], "nearest_image_Å": 12.4, "means_over_directions_in_r²SCAN": {"optical_permittivity": 4.36, "static_permittivity": 9.08, "mean_longitudinal_optical_phonon_meV": 70}, "masses_of_one_band_and_valley_in_HSE06": {"electron": {"density_of_states": 0.25, "harmonic_mean": 0.25}, "hole": {"density_of_states": 1.7, "harmonic_mean": 0.7}}}, "notes_on_the_results": {"notes_with_values_in_HSE06_unless_they_name_another_method": ["This Ag_Zn–S_O(0) lies 0.07 eV above the lowest that was found at that charge, and so is metastable. The level between the two charges' lowest states is at 1.58 eV from the valence band's edge."]}, "run_times": ["HSE06 relaxation and search for lower electronic states in our DFT code, 4 runs (140 atoms): 20 to 31 s each on one H100.", "HSE06 in our DFT code: both charges' relaxations, the points of both curves, and the searches for lower electronic states (140 atoms): 156 s on one H100.", "HSE06 relaxation of the perfect supercell, and band edges in the primitive cell, in our DFT code (140 atoms): 13 s on one H200.", "HSE06 electron–phonon couplings with the band edges in our DFT code (140 atoms): 113 s on one H100.", "DD-r²SCAN in our DFT code: both charges' relaxations, the points of both curves, and the searches for lower electronic states (140 atoms): 204 s on one H100.", "DD-r²SCAN relaxation of the perfect supercell, and band edges in the primitive cell, in our DFT code (140 atoms): 17 s on one H200.", "HISS in our DFT code: both charges' relaxations, the points of both curves, and the searches for lower electronic states (140 atoms): 213 s on one H100.", "HISS relaxation of the perfect supercell, and band edges in the primitive cell, in our DFT code (140 atoms): 26 s on one H200.", "r²SCAN in our DFT code: both charges' relaxations, the points of both curves, and the searches for lower electronic states (140 atoms): 764 s on 32 vCPUs (AMD EPYC 9755).", "r²SCAN relaxation of the perfect supercell, and band edges in the primitive cell, in our DFT code (140 atoms): 12 s on 32 vCPUs (AMD EPYC)."]}